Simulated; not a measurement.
{"formula": "Ag2SiS3", "space_group": "Cc", "property": "effective masses", "method": {"name": "r²SCAN without spin–orbit coupling or phonons, as the bare bands' conductivity masses, averaged over each edge's carriers at 300 K", "program": "The DFT code and BoltzTraP2 26.3.1", "known_error": "In our tests against HSE06 with spin–orbit coupling, r²SCAN's mean masses were 8% off for the electrons of 12 semiconductors and 13% off for the holes of nine, which were mostly too light."}, "notes": ["A carrier's mass is the harmonic mean over directions.", "The distance to the next band is the least at one k-point, among the states within 0.1 eV of the edge.", "Coordinates of k are in the reciprocal axes of the conventional cell.", "The remaining notes are on the crystal's structure and ground state.", "r²SCAN puts Cu's and Ag's filled d levels too high, so such a compound's gap is typically 0.6 to 1.1 eV too narrow, and can close."], "caution": "The crystal's structure or ground state is in some doubt; see the notes after the results.", "structure": {"cell": {"a": 6.601, "b": 12.344, "c": 6.428, "beta": 103.86}, "sites": [["Ag", "4a", 0, 0.0999, 0], ["Ag", "4a", 0.0319, 0.2621, 0.5146], ["Si", "4a", 0.4778, 0.0792, 0.4841], ["S", "4a", 0.1036, 0.4399, 0.3373], ["S", "4a", 0.1292, 0.282, 0.9156], ["S", "4a", 0.1543, 0.0806, 0.4098]], "relaxed_in": "r²SCAN", "starting_structure": "a calculated one from the Open Quantum Materials Database"}, "values": {"electron_mass_mₑ": 0.24, "electron_masses_by_direction_mₑ": {"at 3° from c": 0.21, "along b": 0.24, "at 3° from the normal to the bc plane": 0.29}, "electron_density_of_states_mass_mₑ": 0.24, "effective_density_of_conduction_states_at_300_K_per_cm3": 2.9e+18, "conduction_bottom_at": "Γ", "distance_to_the_next_conduction_band_eV": 1.07, "hole_mass_mₑ": 2.3, "hole_masses_by_direction_mₑ": {"at 11° from a": 1.6, "at 11° from the normal to the ab plane": 2.7, "along b": 3.1}, "hole_density_of_states_mass_mₑ": 5.5, "effective_density_of_valence_states_at_300_K_per_cm3": 3.2e+20, "valence_top_at": "near k = (0.56, 0.15, −0.14)", "distance_to_the_next_valence_band_eV": 0.07}, "ground_state": {"method": "r²SCAN", "program": "dft", "energy_above_hull_meV_per_atom": 14, "magnetic_order": "none"}, "notes_on_the_results": {"notes": ["The remaining notes are on the crystal's structure and ground state.", "Started from a learned potential's guess instead, DFT relaxes the crystal into another form, with space group Cc and 20.89 Å³ per atom, which is 10 meV per atom lower.", "Another structure of this formula, one from the Materials Project in space group P2_1/c, lies 11 meV per atom below the crystal."]}, "run_times": {"this_property": ["r²SCAN single point with band energies, 2 runs (12 atoms, 36 k-points): 11 s (bands at 1 k-point) and 26 s (bands at 64 k-points) on 4 vCPUs (AMD EPYC).", "r²SCAN single point with band energies, 5 runs (12 atoms, 36 k-points): from 11 s (bands at 265 k-points) to 23 s (bands at 320 k-points) on 16 vCPUs (AMD EPYC), summing to 75 s.", "BoltzTraP2, band interpolation and Boltzmann transport (12 atoms, 4 bands, 653 irreducible k-points): 26 s on 4 vCPUs (Intel Xeon).", "Together these used 24 vCPU-minutes."]}}